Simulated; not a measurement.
{"formula": "Bi2(SeO3)2(SeO4)", "space_group": "C2/c", "property": "core-level shift in X-ray photoemission", "of": {"line": "O 1s", "reference": "IrO₂, in space group 136"}, "method": {"name": "r²SCAN without spin–orbit coupling, with a core electron taken out of one atom in a supercell of 120 atoms, and the valence electrons relaxed (ΔSCF). Our own script subtracts the reference crystal's result", "program": "VASP 6.6.1, with our DFT code and pydefect 0.10.1 for a charged supercell's images", "known_error": "In our tests on 16 lines of oxides with a gap, 11 shifts were 0.4 to 1.5 eV above the measured ones, by 1.1 on average, and the others, which were Ti's and those of the narrow-gap Bi₂O₂Se, were up to 0.8 below them."}, "notes": ["The hole leaves the supercell charged. The screening part includes a correction of +0.40 eV for its periodic images, with the electrons' permittivity of 3.7 to 4.4 that our DFT code gives in r²SCAN.", "Counted from the valence band's top, as the known error's measurements of such crystals are too, a shift tells as much of that top as of the atom's charge. Counted from the Fermi level, as most spectra are, the line would lie higher by up to that top's real distance from the conduction band. The top is r²SCAN's, whose error differs between kinds of state, so a small shift between two crystals with unlike tops may be the functional's.", "The sites of O are numbered as the structure lists them, and a value without a site is the mean over its atoms.", "A positive shift is a higher binding energy than the reference's. The initial-state part is from the level's depth in the ground state, and the screening part is positive where the hole is screened less well than in the reference. Satellites, vibrations and surfaces are left out.", "The level's depth is from the crystal's own cell, and the screening part from two runs of the supercell with the same settings, with the hole and without. There the hole's atom is a species of its own, and the others may have softer PAW files.", "The reference was calculated at its measured structure.", "The remaining notes are on the crystal's structure and ground state.", "With spin–orbit coupling a gap in r²SCAN is usually too narrow, so it needn't be nearer the real one than the gap without."], "caution": "The crystal's structure or ground state is in some doubt; see the notes after the results.", "structure": {"cell": {"a": 15.994, "b": 7.568, "c": 8.089, "beta": 112.99}, "sites": [["Bi", "8f", 0.18, 0.1536, 0.1505], ["Se", "4e", 0, 0.8911, 0.25], ["Se", "8f", 0.1261, 0.4271, 0.4675], ["O", "8f", 0.0196, 0.2282, 0.9318], ["O", "8f", 0.0927, 0.0121, 0.305], ["O", "8f", 0.1294, 0.3747, 0.2654], ["O", "8f", 0.1914, 0.2711, 0.6112], ["O", "8f", 0.2053, 0.3995, 0.0185]], "relaxed_in": "r²SCAN", "starting_structure": "a measured one from the Crystallography Open Database"}, "values": {"binding_energy_from_the_valence_band_top_eV": 528.89, "binding_energy_shift_eV": -1.11, "initial_state_part_eV": -2.67, "screening_part_eV": 1.57, "binding_energy_from_the_valence_band_top_by_site_eV": {"O1": 529.13, "O2": 529.2, "O3": 528.71, "O4": 528.69, "O5": 528.74}, "binding_energy_shift_by_site_eV": {"O1": -0.87, "O2": -0.8, "O3": -1.29, "O4": -1.31, "O5": -1.26}, "initial_state_part_by_site_eV": {"O1": -2.57, "O2": -2.55, "O3": -2.84, "O4": -2.81, "O5": -2.59}, "screening_part_by_site_eV": {"O1": 1.71, "O2": 1.75, "O3": 1.55, "O4": 1.5, "O5": 1.34}, "counted_from": "the valence band's top", "reference_counted_from": "the Fermi level"}, "ground_state": {"method": "r²SCAN", "program": "our DFT code", "energy_above_hull_meV_per_atom": 0, "magnetic_order": "none"}, "notes_on_the_results": {"notes": ["The remaining notes are on the crystal's structure and ground state.", "The ground state's band edges weren't searched for again with spin–orbit coupling, so its gap with that may be too wide.", "Without spin–orbit coupling, a wide gap in r²SCAN of an oxide of Bi is typically within about 10% of the measured edge of absorption."]}, "run_times": {"this_property": ["Our DFT code, r²SCAN DFPT permittivity and Born charges with their ground state (30 atoms, 3×3×3 k-mesh, 3×3×3 k-mesh for the density and further k-points of its own for the field's response): 16 s on 16 vCPUs (AMD EPYC).", "pydefect, image-charge correction: 1 s on 4 vCPUs (AMD EPYC).", "Its runs, timed or not, include those on its reference."]}}